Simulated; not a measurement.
{"material": "amorphous SiO₂/largely crystalline HfO₂ with an oxide layer of 75% Ti and 25% Ta", "family": "dipole layers between amorphous silica and largely crystalline hafnia", "design": {"dopant": "Ti", "codopant": "Ta", "share": 25}, "added_cations_1e14_per_cm2": {"Ta": 1.81, "Ti": 5.44}, "method": "Learned potentials made this structure. NEP89 quenched the two films, and PET-MAD relaxed them, and then, with every mass set to 25 u, melted the middle of the stack at 5000 K, held it at 3200 K for 4.5 ps, cooled it to 1400 K in 9 ps and then to 100 K, and relaxed it. r²SCAN at 500 eV (PAW, Γ point, dipole correction) then relaxed it for up to 12 steps, towards 0.12 eV/Å. Atoms tagged 0 stayed where the potentials put them, and those tagged 2 moved as one body. The undoped stacks' and crystalline oxides' values were calculated beforehand in the DFT code, with the same PAW files. A threshold shift is the vacuum step of a blank, which is the same stack with a layer of HfO₂, less this stack's.", "check_against_measurements": "This method missed its check: for six elements, differences between mean shifts were 0.32 V off, where 0.25 was allowed and predicting no change gives 0.44. That supports a large change's direction, and not its size. The other quantities are unchecked. Measured with Ti alone, in other stacks: about +0.25 V for 1 nm of its oxide (Maeng et al., Applied Physics Letters 96, 082905, 2010).", "limits": "There is no silicon channel, gate metal or fixed charge, and the layer was put at the interface by hand. The potentials have no explicit long-range electrostatics. PET-MAD's energies favour large dipoles more than r²SCAN's do, so it probably exaggerates differences between layers. The slab's free faces can set its gap. The melt's height is fixed by an assumed volume for each oxide, which the added thickness mostly repeats.", "note": "This is one small glass. Its step scatters from glass to glass by 0.6 to 1.2 V, depending on the layer, so only the mean of many is a prediction. A state's shares are as the DFT code divides it among the atoms, and another division would give other shares.", "zero_of_the_shifts": "The blank only adds HfO₂ to HfO₂, which should shift nothing, yet its vacuum step lies 0.26 ± 0.05 V from that of the stack with no layer, for an unknown cause. So the zero of these shifts is unsure by about that much, and those from the blank were mostly more negative than the measured ones.", "threshold_shift_of_all_cells_V": {"mean": -0.002, "standard_error": 0.066, "cells": 128, "mean_from_the_stack_with_no_layer": 0.263}, "r2SCAN": {"vacuum_step_hafnia_less_silica_eV": -0.329, "slab_gap_eV": 2.856, "highest_filled_state_shares": {"O": 0.95, "Si": 0.0, "Hf": 0.05, "Ti": 0.0, "Ta": 0.0}, "lowest_empty_state_shares": {"O": 0.21, "Si": 0.0, "Hf": 0.05, "Ti": 0.73, "Ta": 0.01}, "threshold_shift_V": -1.533, "largest_force_left_eV_per_angstrom": 0.077, "dopants": {"Ta": {"effective_coordination_number": 4.68, "oxygen_bond_angstrom": 1.912, "share_of_its_oxygens_on_Si": 0.1, "share_of_its_oxygens_on_Hf": 0.4}, "Ti": {"effective_coordination_number": 4.37, "oxygen_bond_angstrom": 1.872, "share_of_its_oxygens_on_Si": 0.12, "share_of_its_oxygens_on_Hf": 0.69}}, "Si_O_Si_bridges": 45, "oxygens_on_one_Si": 6, "O_O_bonds": 0}, "structure_from_the_learned_potentials": {"cell_angstrom": [10.5, 10.5, 29.0], "elements": "O O O O Si O Si O O O O O Si O O Si Si Si O Si Si O O O Si O Si O O Si O O O Si O O O O O Si Si O O Si O O O O O Si Si O O O O O O Si Si O Si O O O Si Si O O Si O O Si O Hf Hf O O O O O O O O O O O O Hf O O Hf Hf O O O Hf Hf O O Hf O Hf Hf O Hf Hf Hf Hf O O Hf O Hf O O O O O O O O O O Hf O O O O Hf Hf Hf Hf O O O O Hf O Hf O O Hf O O Ti O Ta O O O O Ti O O O O Ti O O O Ti Ti O O O Ti O O Ta", "tags": "0100111100100001010001101111000100100000111011001000101111110001101011012121122222111221122212221112111211211122221211112111212221121222222121111111111111111111111111111", "positions_angstrom": [[7.958, 3.794, 7.584], [6.072, 8.383, 9.951], [5.118, 6.359, 5.284], [9.864, 5.05, 6.034], [2.873, 9.751, 9.472], [0.812, 2.847, 9.743], [3.436, 4.555, 10.905], [6.114, 9.992, 11.896], [9.252, 0.925, 7.736], [0.346, 1.408, 5.603], [4.898, 4.177, 11.502], [6.62, 9.999, 7.598], [1.799, 3.466, 8.547], [5.679, 4.941, 7.373], [5.818, 0.955, 5.425], [0.184, 7.366, 12.031], [1.825, 1.175, 6.28], [5.944, 8.411, 11.578], [1.164, 7.209, 6.491], [4.845, 2.131, 5.976], [5.746, 4.946, 5.74], [6.536, 3.68, 9.629], [7.264, 5.725, 14.593], [1.703, 10.051, 6.286], [0.928, 1.371, 10.469], [4.572, 7.787, 12.22], [8.05, 6.233, 11.656], [7.447, 4.688, 11.946], [5.318, 7.782, 7.614], [0.31, 5.913, 7.065], [3.46, 8.271, 5.939], [3.786, 5.816, 14.802], [8.858, 8.914, 8.765], [5.643, 9.071, 8.547], [2.808, 8.822, 10.777], [2.117, 8.838, 8.364], [7.311, 4.863, 5.276], [4.976, 3.59, 5.224], [1.847, 2.175, 7.568], [2.095, 8.552, 6.766], [9.356, 7.465, 9.333], [10.184, 8.612, 12.879], [7.784, 0.482, 10.065], [9.296, 1.217, 6.106], [9.538, 6.188, 12.367], [3.121, 3.849, 9.464], [4.357, 10.012, 8.865], [9.771, 6.56, 8.091], [8.234, 6.537, 10.08], [6.4, 3.652, 8.057], [5.002, 7.804, 6.014], [8.697, 2.614, 5.53], [0.055, 7.636, 10.433], [8.28, 0.032, 5.557], [10.327, 0.292, 9.964], [8.257, 0.486, 12.833], [3.34, 6.146, 10.616], [9.017, 0.031, 9.08], [10.243, 8.987, 14.47], [1.767, 7.097, 12.419], [6.719, 10.214, 5.961], [3.318, 1.574, 5.702], [5.481, 2.404, 7.486], [6.577, 2.134, 11.718], [7.246, 0.644, 11.596], [8.514, 4.124, 6.088], [2.322, 0.693, 9.922], [6.064, 8.851, 5.336], [6.367, 3.63, 11.2], [7.107, 7.436, 12.193], [1.253, 4.799, 7.798], [3.125, 7.46, 11.539], [6.345, 2.426, 21.952], [0.862, 7.928, 18.324], [7.809, 2.424, 23.345], [5.127, 5.629, 18.142], [2.538, 4.321, 19.539], [1.091, 5.926, 21.956], [1.092, 9.431, 21.952], [1.094, 2.429, 21.962], [9.067, 9.439, 21.754], [3.856, 7.68, 23.711], [9.746, 2.172, 17.85], [5.042, 0.622, 20.014], [4.673, 2.441, 18.05], [6.662, 4.172, 23.774], [3.819, 9.44, 21.756], [9.006, 6.369, 15.947], [4.836, 9.661, 17.868], [3.854, 4.178, 23.722], [5.232, 7.674, 22.246], [7.814, 5.923, 23.344], [7.235, 9.667, 18.74], [1.417, 7.679, 23.764], [9.07, 2.427, 21.763], [5.226, 0.676, 22.244], [0.753, 0.62, 18.412], [2.521, 7.598, 19.632], [3.678, 0.58, 15.91], [10.476, 0.679, 22.247], [4.979, 7.79, 19.974], [5.725, 5.718, 15.936], [3.535, 9.499, 19.597], [6.667, 7.674, 23.77], [3.652, 5.928, 19.637], [6.33, 7.873, 18.423], [7.814, 9.428, 23.341], [3.366, 2.518, 19.675], [10.229, 0.97, 20.089], [7.21, 2.14, 18.769], [2.564, 5.926, 23.341], [6.341, 9.426, 21.956], [2.562, 2.428, 23.35], [9.102, 4.178, 23.718], [5.024, 4.047, 20.142], [1.41, 0.676, 23.773], [2.098, 2.156, 17.74], [9.202, 1.375, 15.307], [10.244, 9.504, 17.89], [10.179, 4.191, 20.133], [9.101, 0.676, 23.719], [10.439, 7.496, 20.074], [0.265, 7.63, 15.283], [9.145, 5.999, 19.645], [6.659, 0.676, 23.77], [9.071, 4.353, 15.715], [3.852, 0.679, 23.718], [1.413, 4.18, 23.776], [10.479, 7.679, 22.242], [9.048, 2.608, 19.698], [8.165, 2.541, 16.595], [10.478, 4.176, 22.25], [7.554, 7.08, 19.656], [9.069, 5.929, 21.758], [9.106, 7.68, 23.712], [3.821, 5.924, 21.758], [2.563, 9.431, 23.34], [3.819, 2.431, 21.764], [5.226, 4.173, 22.249], [1.277, 5.291, 14.758], [6.343, 5.922, 21.959], [7.634, 0.173, 14.746], [7.802, 4.406, 19.216], [6.884, 0.899, 16.567], [3.496, 2.185, 16.603], [9.64, 3.127, 13.32], [4.422, 9.313, 15.848], [2.199, 6.751, 17.125], [6.534, 3.99, 16.787], [8.693, 8.997, 15.03], [1.635, 2.569, 14.535], [6.211, 0.527, 18.448], [7.208, 2.722, 14.534], [2.387, 0.746, 19.892], [7.369, 6.73, 16.948], [3.957, 3.456, 15.362], [0.191, 1.635, 13.811], [0.544, 10.369, 14.499], [5.14, 7.614, 16.489], [3.002, 8.504, 14.958], [2.223, 6.86, 15.4], [8.22, 4.003, 13.978], [5.807, 9.691, 14.704], [9.932, 6.404, 17.72], [2.182, 9.56, 18.083], [6.147, 3.961, 18.62], [0.831, 1.431, 12.076], [2.556, 4.204, 12.246], [2.599, 4.172, 14.166]]}, "structure_after_r2SCAN": {"cell_angstrom": [10.5, 10.5, 29.0], "elements": "O O O O Si O Si O O O O O Si O O Si Si Si O Si Si O O O Si O Si O O Si O O O Si O O O O O Si Si O O Si O O O O O Si Si O O O O O O Si Si O Si O O O Si Si O O Si O O Si O Hf Hf O O O O O O O O O O O O Hf O O Hf Hf O O O Hf Hf O O Hf O Hf Hf O Hf Hf Hf Hf O O Hf O Hf O O O O O O O O O O Hf O O O O Hf Hf Hf Hf O O O O Hf O Hf O O Hf O O Ti O Ta O O O O Ti O O O O Ti O O O Ti Ti O O O Ti O O Ta", "tags": "0100111100100001010001101111000100100000111011001000101111110001101011012121122222111221122212221112111211211122221211112111212221121222222121111111111111111111111111111", "positions_angstrom": [[7.958, 3.794, 7.584], [6.096, 8.393, 9.933], [5.118, 6.359, 5.284], [9.864, 5.05, 6.034], [2.863, 9.784, 9.452], [0.788, 2.871, 9.712], [3.439, 4.663, 10.835], [6.026, 10.097, 11.795], [9.252, 0.925, 7.736], [0.346, 1.408, 5.603], [4.918, 4.367, 11.446], [6.62, 9.999, 7.598], [1.799, 3.466, 8.547], [5.679, 4.941, 7.373], [5.818, 0.955, 5.425], [0.216, 7.47, 11.993], [1.825, 1.175, 6.28], [5.934, 8.501, 11.55], [1.164, 7.209, 6.491], [4.845, 2.131, 5.976], [5.746, 4.946, 5.74], [6.551, 3.733, 9.617], [7.392, 5.902, 14.43], [1.703, 10.051, 6.286], [0.919, 1.401, 10.445], [4.579, 7.825, 12.158], [8.048, 6.356, 11.678], [7.461, 4.795, 11.907], [5.318, 7.782, 7.614], [0.31, 5.913, 7.065], [3.46, 8.271, 5.939], [3.85, 6.038, 14.598], [8.858, 8.914, 8.765], [5.643, 9.071, 8.547], [2.784, 8.91, 10.788], [2.117, 8.838, 8.364], [7.311, 4.863, 5.276], [4.976, 3.59, 5.224], [1.847, 2.175, 7.568], [2.095, 8.552, 6.766], [9.371, 7.477, 9.327], [10.277, 8.804, 12.732], [7.734, 0.542, 9.997], [9.296, 1.217, 6.106], [9.536, 6.345, 12.402], [3.128, 3.876, 9.437], [4.357, 10.012, 8.865], [9.771, 6.56, 8.091], [8.246, 6.589, 10.098], [6.4, 3.652, 8.057], [5.002, 7.804, 6.014], [8.697, 2.614, 5.53], [0.1, 7.638, 10.386], [8.28, 0.032, 5.557], [10.288, 0.325, 9.994], [8.224, 0.583, 12.71], [3.304, 6.248, 10.508], [8.998, 0.042, 9.083], [10.348, 9.183, 14.327], [1.787, 7.161, 12.401], [6.719, 10.214, 5.961], [3.318, 1.574, 5.702], [5.481, 2.404, 7.486], [6.512, 2.23, 11.678], [7.171, 0.738, 11.519], [8.514, 4.124, 6.088], [2.291, 0.729, 9.84], [6.064, 8.851, 5.336], [6.363, 3.741, 11.184], [7.13, 7.586, 12.179], [1.253, 4.799, 7.798], [3.124, 7.525, 11.494], [6.544, 2.701, 21.77], [1.024, 8.189, 18.139], [8.008, 2.699, 23.162], [5.284, 5.852, 17.943], [2.741, 4.569, 19.372], [1.29, 6.202, 21.773], [1.291, 9.706, 21.769], [1.293, 2.705, 21.779], [9.266, 9.715, 21.572], [4.054, 7.955, 23.528], [9.941, 2.421, 17.67], [5.231, 0.887, 19.841], [4.868, 2.675, 17.891], [6.861, 4.447, 23.592], [4.018, 9.716, 21.573], [9.143, 6.582, 15.78], [4.995, 9.915, 17.694], [4.053, 4.453, 23.539], [5.43, 7.95, 22.063], [8.013, 6.198, 23.161], [7.404, 9.899, 18.552], [1.616, 7.954, 23.581], [9.269, 2.702, 21.58], [5.424, 0.952, 22.062], [0.935, 0.884, 18.228], [2.696, 7.85, 19.444], [3.834, 0.827, 15.703], [10.675, 0.955, 22.064], [5.157, 8.04, 19.786], [5.844, 5.935, 15.778], [3.709, 9.744, 19.426], [6.866, 7.95, 23.588], [3.832, 6.186, 19.468], [6.493, 8.11, 18.232], [8.013, 9.703, 23.158], [3.556, 2.765, 19.514], [10.435, 1.24, 19.906], [7.407, 2.385, 18.594], [2.763, 6.202, 23.158], [6.54, 9.701, 21.773], [2.761, 2.703, 23.167], [9.3, 4.454, 23.535], [5.228, 4.32, 19.962], [1.609, 0.952, 23.591], [2.293, 2.419, 17.576], [9.328, 1.569, 15.157], [10.423, 9.774, 17.69], [10.369, 4.456, 19.947], [9.3, 0.951, 23.537], [10.615, 7.762, 19.879], [0.384, 7.82, 15.095], [9.333, 6.255, 19.472], [6.858, 0.952, 23.587], [9.197, 4.549, 15.586], [4.051, 0.955, 23.535], [1.612, 4.456, 23.593], [10.678, 7.954, 22.06], [9.25, 2.872, 19.526], [8.323, 2.776, 16.461], [10.677, 4.451, 22.067], [7.71, 7.288, 19.431], [9.268, 6.204, 21.576], [9.305, 7.956, 23.529], [4.02, 6.199, 21.576], [2.762, 9.706, 23.157], [4.018, 2.707, 21.581], [5.425, 4.448, 22.067], [1.354, 5.465, 14.689], [6.542, 6.198, 21.776], [7.74, 0.347, 14.654], [8.022, 4.649, 18.969], [7.016, 1.149, 16.419], [3.692, 2.417, 16.454], [9.782, 3.305, 13.196], [4.513, 9.537, 15.709], [2.337, 7.006, 16.934], [6.684, 4.222, 16.608], [8.806, 9.174, 14.898], [1.765, 2.748, 14.504], [6.385, 0.771, 18.286], [7.339, 2.91, 14.397], [2.58, 0.994, 19.71], [7.485, 6.973, 16.728], [4.097, 3.73, 15.246], [0.315, 1.84, 13.77], [0.654, 10.549, 14.397], [5.225, 7.829, 16.328], [3.102, 8.745, 14.779], [2.336, 7.09, 15.214], [8.352, 4.186, 13.856], [5.928, 9.873, 14.584], [10.07, 6.667, 17.533], [2.371, 9.806, 17.888], [6.336, 4.207, 18.447], [0.917, 1.517, 12.038], [2.55, 4.321, 12.155], [2.676, 4.37, 14.075]]}, "run_times": ["melt and quench of 2 cells with the learned potential PET-MAD, 64 runs (169 atoms): 2,321 to 8,262 s each on 4 vCPUs (AMD EPYC, Intel Xeon).", "r²SCAN relaxation, 128 runs (169 atoms): 108 to 1,834 s each on 16 vCPUs (AMD EPYC, Intel Xeon).", "HSE06 single point, 4 runs (169 atoms): 456 to 996 s each on 16 vCPUs (AMD EPYC, Intel Xeon)."]}